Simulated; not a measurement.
{"material": "amorphous SiO₂/largely crystalline HfO₂ with an oxide layer of 75% C and 25% Al", "family": "dipole layers between amorphous silica and largely crystalline hafnia", "design": {"dopant": "C", "codopant": "Al", "share": 25}, "added_cations_1e14_per_cm2": {"Al": 1.81, "C": 5.44}, "method": "Learned potentials made this structure. NEP89 quenched the two films, and PET-MAD relaxed them, and then, with every mass set to 25 u, melted the middle of the stack at 5000 K, held it at 3200 K for 4.5 ps, cooled it to 1400 K in 9 ps and then to 100 K, and relaxed it. r²SCAN at 500 eV (PAW, Γ point, dipole correction) then relaxed it for up to 12 steps, towards 0.12 eV/Å. Atoms tagged 0 stayed where the potentials put them, and those tagged 2 moved as one body. The undoped stacks' and crystalline oxides' values were calculated beforehand in the DFT code, with the same PAW files. A threshold shift is the vacuum step of a blank, which is the same stack with a layer of HfO₂, less this stack's. In trials with C alone, no chain of bonds joined the silica to the hafnia in 12 of 16 cells. The shift of such a cell is that of two separate faces with the oxide between them, and not of a bonded gate stack. About half of the carbon was free CO₂.", "check_against_measurements": "This method missed its check: for six elements, differences between mean shifts were 0.32 V off, where 0.25 was allowed and predicting no change gives 0.44. That supports a large change's direction, and not its size. The other quantities are unchecked. Measured with Al alone, in other stacks: +40 mV for each 10¹⁴/cm² (Suarez-Segovia et al., IEEE Electron Device Letters), and +0.12 V for 0.56 nm of its oxide (Zheng et al., IEEE Transactions on Electron Devices, 2022). No measured shift was compared for C.", "limits": "There is no silicon channel, gate metal or fixed charge, and the layer was put at the interface by hand. The potentials have no explicit long-range electrostatics. PET-MAD's energies favour large dipoles more than r²SCAN's do, so it probably exaggerates differences between layers. The slab's free faces can set its gap. The melt's height is fixed by an assumed volume for each oxide, which the added thickness mostly repeats.", "note": "This is one small glass. Its step scatters from glass to glass by 0.6 to 1.2 V, depending on the layer, so only the mean of many is a prediction. A state's shares are as the DFT code divides it among the atoms, and another division would give other shares.", "zero_of_the_shifts": "The blank only adds HfO₂ to HfO₂, which should shift nothing, yet its vacuum step lies 0.26 ± 0.05 V from that of the stack with no layer, for an unknown cause. So the zero of these shifts is unsure by about that much, and those from the blank were mostly more negative than the measured ones.", "threshold_shift_of_all_cells_V": {"mean": -0.354, "standard_error": 0.119, "cells": 121, "mean_from_the_stack_with_no_layer": -0.088}, "r2SCAN": {"vacuum_step_hafnia_less_silica_eV": -2.766, "slab_gap_eV": 1.359, "highest_filled_state_shares": {"Si": 0.06, "O": 0.94, "Hf": 0.0, "Al": 0.0, "C": 0.0}, "lowest_empty_state_shares": {"Si": 0.0, "O": 0.39, "Hf": 0.6, "Al": 0.0, "C": 0.01}, "threshold_shift_V": 2.144, "largest_force_left_eV_per_angstrom": 0.103, "dopants": {"Al": {"effective_coordination_number": 3.52, "oxygen_bond_angstrom": 1.748, "share_of_its_oxygens_on_Si": 0.25, "share_of_its_oxygens_on_Hf": 0.5}, "C": {"effective_coordination_number": 2.42, "oxygen_bond_angstrom": 1.22, "share_of_its_oxygens_on_Si": 0.0, "share_of_its_oxygens_on_Hf": 0.4}}, "Si_O_Si_bridges": 46, "oxygens_on_one_Si": 3, "O_O_bonds": 0}, "structure_from_the_learned_potentials": {"cell_angstrom": [10.5, 10.5, 30.0], "elements": "Si O O Si Si O O O O Si O O O Si O Si O Si O O O O Si O Si Si Si Si O O Si O O O Si Si Si Si O O O O Si O O O Si O O O O O O O O Si O O O O O O O O O Si O Si O Si O Si O O O Hf O O Hf O Hf Hf Hf O O Hf Hf O Hf O O O Hf O Hf O O O O O Hf Hf O O Hf O Hf O O O O O O Hf Hf O O Hf O O O O O Hf O Hf O O O Hf O Hf O O O Hf Hf O O Hf O O O O Al O O O C C O O O O C O O O O O Al O C C O C O", "tags": "01111010111010101101110001110011001101001000010100111111110111100010000121221121212121122221121111212221221111211112212212112222221221121211212111111111111111111111111", "positions_angstrom": [[6.169, 8.598, 8.516], [0.999, 0.267, 11.925], [10.16, 3.344, 9.441], [0.922, 9.158, 12.336], [8.438, 4.87, 12.924], [3.147, 6.063, 6.757], [4.276, 4.72, 13.435], [7.966, 6.501, 6.014], [5.584, 8.232, 10.027], [8.515, 7.816, 12.286], [9.628, 4.18, 13.868], [3.481, 0.656, 8.177], [6.888, 4.397, 13.077], [1.668, 5.991, 7.447], [5.789, 9.434, 17.44], [1.436, 3.488, 6.148], [1.966, 9.088, 13.578], [1.508, 1.73, 12.317], [7.749, 8.847, 8.708], [1.73, 4.824, 14.094], [4.97, 1.28, 10.186], [1.626, 8.045, 11.334], [9.06, 3.06, 6.494], [9.16, 4.525, 7.138], [2.323, 1.757, 8.364], [10.26, 4.262, 10.705], [5.454, 4.776, 12.344], [0.955, 7.205, 10.117], [2.502, 4.258, 5.135], [5.231, 5.897, 5.357], [8.919, 7.96, 9.334], [8.83, 4.398, 11.428], [0.892, 1.212, 8.886], [1.892, 6.64, 8.927], [5.66, 7.902, 11.634], [0.659, 3.757, 13.572], [6.396, 6.218, 6.501], [3.474, 8.508, 13.828], [6.425, 4.864, 7.438], [9.197, 1.808, 7.527], [8.599, 6.458, 13.174], [5.918, 7.503, 7.357], [6.14, 3.351, 6.861], [2.119, 2.193, 6.812], [5.834, 2.175, 7.931], [2.987, 2.841, 9.45], [3.899, 4.96, 5.784], [4.407, 8.517, 12.485], [10.445, 3.09, 5.553], [4.702, 3.563, 6.112], [3.275, 6.983, 14.343], [3.031, 1.983, 11.898], [0.39, 5.758, 10.697], [0.736, 3.37, 11.86], [5.615, 6.269, 11.74], [4.021, 2.497, 10.689], [4.956, 3.727, 11.192], [0.355, 2.183, 16.562], [7.493, 2.953, 5.979], [8.421, 8.006, 15.864], [8.468, 7.33, 10.745], [10.459, 8.407, 9.587], [1.186, 2.226, 13.848], [9.209, 6.753, 8.345], [0.376, 6.528, 6.527], [5.028, 0.92, 8.595], [9.846, 8.738, 12.564], [9.854, 1.72, 9.01], [5.696, 10.062, 8.095], [9.309, 6.097, 6.897], [1.32, 4.409, 7.508], [3.257, 5.373, 14.501], [7.358, 10.089, 23.047], [6.858, 1.213, 12.251], [2.104, 2.353, 24.813], [5.608, 3.725, 23.338], [8.982, 3.458, 21.154], [9.13, 8.698, 21.173], [3.86, 6.308, 24.44], [0.342, 8.631, 19.25], [2.108, 3.723, 23.34], [5.68, 9.798, 19.507], [9.107, 8.975, 23.34], [8.154, 4.258, 17.281], [5.61, 5.163, 24.864], [7.306, 2.091, 20.729], [0.313, 7.321, 20.763], [7.356, 7.563, 22.856], [0.36, 6.31, 24.44], [0.355, 7.562, 22.856], [9.108, 7.604, 24.813], [5.633, 8.683, 21.244], [1.988, 9.815, 19.518], [5.609, 10.413, 24.863], [1.912, 4.803, 19.432], [7.353, 0.615, 19.299], [9.12, 0.962, 20.998], [5.683, 6.678, 16.976], [2.105, 7.603, 24.815], [3.382, 0.272, 17.99], [2.107, 8.974, 23.342], [7.359, 6.31, 24.44], [3.852, 7.562, 22.857], [8.768, 9.416, 17.495], [0.358, 1.06, 24.438], [0.358, 10.088, 23.05], [0.357, 1.997, 20.698], [5.633, 6.179, 20.706], [2.281, 0.961, 20.709], [7.302, 8.607, 19.369], [0.354, 2.312, 22.854], [5.285, 0.902, 20.618], [0.261, 3.42, 19.3], [9.129, 4.767, 19.499], [7.35, 7.152, 20.787], [9.108, 10.413, 24.864], [3.851, 2.312, 22.854], [7.198, 7.716, 17.462], [0.359, 4.839, 23.051], [2.108, 10.412, 24.864], [2.148, 6.223, 20.862], [5.605, 2.355, 24.809], [4.549, 1.5, 16.675], [3.974, 7.204, 20.748], [2.11, 5.162, 24.865], [3.858, 1.061, 24.438], [9.105, 2.355, 24.809], [3.858, 4.838, 23.05], [5.605, 7.604, 24.812], [9.108, 3.726, 23.338], [5.921, 3.978, 17.578], [7.358, 1.061, 24.436], [3.857, 10.088, 23.05], [0.338, 0.604, 19.175], [3.692, 2.432, 18.574], [5.607, 8.976, 23.339], [3.913, 2.306, 20.804], [7.353, 2.314, 22.853], [5.599, 3.346, 21.23], [9.126, 9.988, 19.521], [9.109, 5.163, 24.864], [9.111, 6.086, 21.076], [7.359, 4.84, 23.048], [1.982, 8.75, 21.229], [4.521, 10.108, 16.479], [7.89, 6.318, 18.858], [10.17, 9.443, 15.718], [7.415, 3.448, 19.15], [7.969, 1.311, 12.553], [3.869, 1.49, 17.751], [0.3, 5.945, 19.144], [3.84, 8.72, 19.401], [7.017, 8.467, 12.412], [1.527, 4.085, 17.175], [1.452, 7.791, 16.72], [3.633, 5.512, 18.748], [3.672, 4.939, 15.967], [2.119, 8.656, 17.138], [0.846, 6.887, 16.354], [2.199, 3.534, 21.063], [4.694, 5.309, 17.313], [9.05, 1.434, 12.965], [7.138, 3.904, 17.903], [0.921, 3.125, 16.884], [4.115, 9.432, 14.994], [9.209, 9.0, 16.289], [9.007, 0.968, 10.084]]}, "structure_after_r2SCAN": {"cell_angstrom": [10.5, 10.5, 30.0], "elements": "Si O O Si Si O O O O Si O O O Si O Si O Si O O O O Si O Si Si Si Si O O Si O O O Si Si Si Si O O O O Si O O O Si O O O O O O O O Si O O O O O O O O O Si O Si O Si O Si O O O Hf O O Hf O Hf Hf Hf O O Hf Hf O Hf O O O Hf O Hf O O O O O Hf Hf O O Hf O Hf O O O O O O Hf Hf O O Hf O O O O O Hf O Hf O O O Hf O Hf O O O Hf Hf O O Hf O O O O Al O O O C C O O O O C O O O O O Al O C C O C O", "tags": "01111010111010101101110001110011001101001000010100111111110111100010000121221121212121122221121111212221221111211112212212112222221221121211212111111111111111111111111", "positions_angstrom": [[6.169, 8.598, 8.516], [0.894, 0.19, 11.912], [10.147, 3.366, 9.357], [0.797, 9.088, 12.318], [8.35, 4.801, 12.878], [3.147, 6.063, 6.757], [4.242, 4.676, 13.528], [7.966, 6.501, 6.014], [5.554, 8.2, 10.015], [8.412, 7.745, 12.267], [9.511, 4.085, 13.835], [3.481, 0.656, 8.177], [6.809, 4.327, 13.056], [1.668, 5.991, 7.447], [5.345, 9.104, 17.423], [1.436, 3.488, 6.148], [1.804, 8.997, 13.59], [1.392, 1.66, 12.267], [7.749, 8.847, 8.708], [1.591, 4.802, 13.854], [4.935, 1.263, 10.192], [1.551, 7.971, 11.364], [9.06, 3.06, 6.494], [9.16, 4.525, 7.138], [2.323, 1.757, 8.364], [10.187, 4.232, 10.646], [5.363, 4.724, 12.374], [0.92, 7.16, 10.109], [2.502, 4.258, 5.135], [5.231, 5.897, 5.357], [8.9, 7.948, 9.336], [8.762, 4.368, 11.38], [0.892, 1.212, 8.886], [1.892, 6.64, 8.927], [5.562, 7.828, 11.611], [0.53, 3.678, 13.483], [6.396, 6.218, 6.501], [3.311, 8.389, 13.762], [6.425, 4.864, 7.438], [9.197, 1.808, 7.527], [8.519, 6.383, 13.143], [5.918, 7.503, 7.357], [6.14, 3.351, 6.861], [2.119, 2.193, 6.812], [5.834, 2.175, 7.931], [2.972, 2.847, 9.441], [3.899, 4.96, 5.784], [4.268, 8.404, 12.44], [10.445, 3.09, 5.553], [4.702, 3.563, 6.112], [3.117, 6.887, 14.342], [2.921, 1.902, 11.859], [0.346, 5.714, 10.676], [0.608, 3.268, 11.802], [5.51, 6.198, 11.729], [3.952, 2.447, 10.694], [4.845, 3.672, 11.253], [-0.467, 1.83, 16.428], [7.493, 2.953, 5.979], [8.0, 7.596, 15.859], [8.404, 7.291, 10.721], [10.431, 8.389, 9.62], [1.082, 2.168, 13.81], [9.209, 6.753, 8.345], [0.376, 6.528, 6.527], [5.028, 0.92, 8.595], [9.728, 8.681, 12.562], [9.854, 1.72, 9.01], [5.696, 10.062, 8.095], [9.309, 6.097, 6.897], [1.32, 4.409, 7.508], [3.06, 5.275, 14.44], [6.8, 9.607, 22.999], [6.839, 0.908, 12.137], [1.547, 1.872, 24.765], [5.051, 3.243, 23.29], [8.435, 3.007, 21.091], [8.591, 8.241, 21.126], [3.302, 5.827, 24.392], [-0.18, 8.186, 19.188], [1.55, 3.242, 23.292], [5.112, 9.372, 19.466], [8.55, 8.493, 23.292], [7.661, 3.859, 17.293], [5.053, 4.681, 24.816], [6.76, 1.665, 20.682], [-0.23, 6.869, 20.698], [6.799, 7.081, 22.808], [-0.198, 5.828, 24.392], [-0.203, 7.08, 22.808], [8.55, 7.123, 24.765], [5.069, 8.223, 21.192], [1.464, 9.369, 19.463], [5.052, 9.932, 24.815], [1.378, 4.358, 19.367], [6.808, 0.195, 19.286], [8.588, 0.522, 20.959], [5.148, 6.378, 17.052], [1.547, 7.122, 24.767], [3.022, -0.062, 18.054], [1.549, 8.492, 23.294], [6.802, 5.828, 24.392], [3.295, 7.08, 22.809], [8.264, 9.058, 17.463], [-0.2, 0.579, 24.39], [-0.2, 9.606, 23.002], [-0.176, 1.556, 20.635], [5.104, 5.732, 20.645], [1.746, 0.507, 20.663], [6.757, 8.203, 19.344], [-0.204, 1.83, 22.806], [4.73, 0.469, 20.58], [-0.275, 2.979, 19.23], [8.597, 4.327, 19.43], [6.813, 6.714, 20.728], [8.55, 9.931, 24.816], [3.294, 1.83, 22.806], [6.719, 7.35, 17.432], [-0.198, 4.357, 23.003], [1.551, 9.93, 24.816], [1.59, 5.752, 20.815], [5.048, 1.873, 24.761], [4.053, 1.256, 16.702], [3.428, 6.731, 20.671], [1.553, 4.68, 24.817], [3.301, 0.579, 24.39], [8.548, 1.873, 24.761], [3.301, 4.356, 23.002], [5.048, 7.122, 24.764], [8.551, 3.244, 23.29], [5.409, 3.661, 17.5], [6.801, 0.579, 24.388], [3.3, 9.606, 23.002], [-0.193, 0.165, 19.137], [3.105, 2.136, 18.575], [5.05, 8.494, 23.291], [3.358, 1.862, 20.773], [6.796, 1.832, 22.805], [5.044, 2.898, 21.198], [8.582, 9.564, 19.488], [8.552, 4.682, 24.816], [8.574, 5.628, 21.025], [6.801, 4.359, 23.0], [1.434, 8.292, 21.171], [4.179, 9.9, 16.451], [7.398, 5.935, 18.814], [9.707, 9.085, 15.723], [6.825, 3.032, 19.11], [7.916, 1.13, 12.496], [3.377, 1.192, 17.776], [-0.229, 5.496, 19.074], [3.29, 8.258, 19.338], [6.906, 8.365, 12.421], [0.951, 3.584, 16.997], [1.064, 7.523, 16.592], [3.095, 5.141, 18.74], [3.192, 4.736, 15.929], [1.656, 8.433, 17.042], [0.535, 6.583, 16.194], [1.633, 3.081, 21.019], [4.175, 4.992, 17.312], [8.944, 1.361, 12.994], [6.604, 3.528, 17.872], [0.22, 2.698, 16.733], [3.949, 9.324, 14.912], [8.748, 8.616, 16.277], [9.046, 1.014, 10.122]]}, "run_times": ["melt and quench of 2 cells with the learned potential PET-MAD, 64 runs (167 atoms): 2,160 to 5,905 s each on 4 vCPUs (AMD EPYC, Intel Xeon).", "r²SCAN relaxation, 125 runs (167 atoms): 148 to 845 s each on 16 vCPUs (AMD EPYC, Intel Xeon).", "HSE06 single point, 4 runs (167 atoms): 375 to 515 s each on 16 vCPUs (AMD EPYC)."]}